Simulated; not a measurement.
{"formula": "Sc3Mg4Al", "space_group": "Immm", "property": "optical response and colour of a metal", "method": {"name": "r²SCAN", "program": "dft", "known_error": "In our tests on 21 metals, its reflectance near 633 nm missed the measured one by 4 percentage points in the median, but by 19 to 28 in copper, TiN and AuAl₂, and in an earlier test by 38 in VN."}, "notes": ["The spectrum is that of independent particles, without local fields or spin–orbit coupling. The free electrons' damping isn't calculated, but taken as 0.1 eV. The transitions between bands are smeared by 0.1 eV, and their lifetimes, which would smooth peaks and dips, are left out.", "A reflectance is a flat surface's at normal incidence, and the colour is that of its mirror reflection in daylight. They and ε are means over polarisations. The film is free-standing and has that mean ε, and the sunlight is AM1.5G. The sphere is far smaller than the wavelength, and a value for a range is a mean over photon energy.", "The lowest plasmon is taken as the first energy at which ε₁ rises through zero with an ε₂ under 2, or under 5 if that zero is sharp. The strongest peak of energy loss can lie far higher. Over 8 eV ε₁ often grazes zero, so the plasmon can be many eV wide, and another zero could have counted. Its energy hasn't been tested against measurement."], "values": {"unscreened_plasma_energy_of_free_electrons_eV": 3.32, "least_unscreened_plasma_energy_over_polarisations_eV": 2.8, "polarisation_of_plasmon_and_onset": "along a", "lowest_plasmon_eV": 12.45, "interband_onset_eV": null, "reflectance_percent": {"450 nm": 59, "550 nm": 67, "633 nm": 68, "650 nm": 68}, "permittivity_at_633_nm": {"ε1": -12, "ε2": 21}, "interband_ε2": {"0.5 eV": 57, "0.75 eV": 42, "1 eV": 42, "1.25 eV": 37, "1.5 eV": 32, "2 eV": 20, "3 eV": 7.7, "5 eV": 6.1}, "plasmonic_quality_−ε1/ε2_at_633_nm": 0.58, "colour_CIELAB": {"L*": 85, "a*": -2, "b*": 7, "C*": 7}, "sunlight_absorbed_by_an_opaque_piece_percent": 36, "daylight_through_a_10_nm_film_percent": 26, "width_of_hyperbolic_range_eV": 0.0, "absorption_of_a_small_sphere_in_water_um2_per_um3": {"400 to 700 nm": 22, "700 to 1350 nm": 4.1}, "mean_interband_ε2_from_800_to_2500_nm": 40}, "structure": {"cell": {"a": 3.511, "b": 4.993, "c": 20.055}, "sites": [["Sc", "2a", 0, 0, 0], ["Sc", "4j", 0.5, 0, 0.3854], ["Mg", "4i", 0, 0, 0.2524], ["Mg", "4j", 0.5, 0, 0.1295], ["Al", "2c", 0.5, 0.5, 0]], "relaxed_in": "r²SCAN", "starting_structure": "a calculated one from the Alexandria database"}, "ground_state": {"method": "r²SCAN", "program": "dft", "energy_above_hull_meV_per_atom": 29, "magnetic_order": "none"}, "notes_on_the_results": {"notes": ["The free electrons' plasma energy is 3.32 eV (3.7 along a, 3.4 along b and 2.8 along c). The plasmon is given for light polarised along a, where the crystal conducts best. That polarisation's ε₁ first rises through zero at 0.88 eV, but with an ε₂ of 42 that is too damped to count as a plasmon. The lowest zero that is sharp, or has little loss, is the plasmon at 12.45 eV.", "Up to 8 eV, the mean ε₂ of the transitions between bands has a local peak of 8.8 at 4.5 eV. For light polarised along a, the ε₂ of the transitions between bands is already over 1 at 0.3 eV, the lowest energy that is looked at, so no onset is given. A clear window, in which it stays under 1 just above the plasmon, is looked for only where the plasmon lies under 5 eV.", "At 633 nm, depending on the polarisation, it reflects 68% along a, 66% along b and 70% along c, a contrast of 3 points by the unrounded values.", "The absorption of a small sphere of it in water has no strong, clear peak between 0.5 and 5 eV, but rises to 86 μm² per μm³ by 5 eV. The sphere's plasmon needs ε₁ near −3.5 and a small ε₂.", "From 1.23 eV to 1.61 eV, ε₁ is negative for one polarisation and positive for another, and that is the widest of several such stretches. But to count as hyperbolic it has to be larger in size than ε₂ in both, and no such range is 0.05 eV wide. Within that stretch it comes nearest at 1.40 eV, where ε is −12 + 33i along a, 4.9 + 29i along b and −8.2 + 38i along c."]}, "run_times": {"this_property": ["r²SCAN single point with independent-particle optics (8 atoms, 400 k-points, 65 empty bands): 7.8 min on 4 vCPUs (AMD EPYC)."]}}